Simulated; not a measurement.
{"formula": "Rb4CaU3O12", "space_group": "Im-3m", "property": "spin–orbit splittings at the band edges", "method": {"name": "r²SCAN with spin–orbit coupling", "program": "dft", "known_error": "In our tests on 11 semiconductors with no atom heavier than tellurium, r²SCAN's split-off energies were typically 5% under the measured ones (in Carrier and Wei, arXiv:cond-mat/0403409), while its gaps are usually too narrow, and its spin splittings have had only one test against measurement (Sakano et al., arXiv:1205.3005)."}, "notes": ["The bands, and so the gap, were made self-consistent with spin–orbit coupling, with no atom moved.", "The crystal has an inversion, which with time reversal keeps every level twofold, so no band's spins are split.", "The remaining notes are on the crystal's structure and ground state.", "Where empty 5f levels set the gap, that in r²SCAN can be far narrower than a hybrid functional's, and we haven't tested it against measurement.", "With spin–orbit coupling a gap in r²SCAN is usually too narrow, so it needn't be nearer the real one than the gap without."], "caution": "Some of these results are doubtful; see the notes after them.", "values": {"r²SCAN_gap_without_the_coupling_eV": 2.32, "r²SCAN_gap_with_the_coupling_eV": 1.73, "valence_top_at": "Γ", "conduction_bottom_at": "H", "valence_spin_splitting_meV": 0, "valence_spin_splitting_coefficient_α_eV_Å": 0, "conduction_spin_splitting_meV": 0, "conduction_spin_splitting_coefficient_α_eV_Å": 0}, "structure": {"cell": {"a": 8.678}, "sites": [["Rb", "8c", 0.25, 0.25, 0.25], ["Ca", "2a", 0, 0, 0], ["U", "6b", 0, 0.5, 0.5], ["O", "12d", 0.25, 0, 0.5], ["O", "12e", 0.2753, 0, 0]], "relaxed_in": "r²SCAN", "starting_structure": "a calculated one from the Alexandria database"}, "ground_state": {"method": "r²SCAN", "program": "dft", "energy_above_hull_meV_per_atom": 0, "magnetic_order": "none"}, "notes_on_the_results": {"notes": ["Without the coupling, the valence edge at Γ is a threefold level. With it, the second pair of levels there lies under 1 meV lower than the first, and the third 694 meV lower. The closest fit to one threefold level has a split-off energy of 694 meV. That doesn't count as a value, since without the coupling another level lies only 294 meV beyond it, and may be among those pairs.", "Without the coupling, the conduction edge at H has three levels within 44 meV. With it, the second pair of levels there lies 139 meV higher than the first, and the third 139 meV higher. The closest fit to one threefold level has a split-off energy of 133 meV. That doesn't count as a value, since they may be unrelated f levels of U."]}, "run_times": {"this_property": ["r²SCAN+SOC single point with band energies (20 atoms, 3×3×3 k-mesh, with a search for the band edges over many further k-points): 19 s on 16 vCPUs (Intel Xeon)."]}}